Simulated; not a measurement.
{"formula": "ScCuSi", "space_group": "P-62m", "property": "Seebeck coefficient against doping and temperature", "of": {"carriers": "holes"}, "method": {"name": "Boltzmann equation at a constant relaxation time, on r²SCAN's bands with spin–orbit coupling", "program": "The DFT code and BoltzTraP2 26.3.1", "known_error": "In our tests on six undoped semimetals at 300 K, it had the wrong sign in four, and missed the measured coefficients by 9 to 177 μV/K. In later tests with the DFT code on ScAs and WSi₂, whose bands overlap by over 1 eV, it had the right signs, and missed their small coefficients by up to 7 μV/K. Our only test on a doped crystal whose bands overlap by over 0.1 eV in r²SCAN was Cu₃SbSe₄, which is really a semiconductor, and there it missed measured coefficients by up to 340 μV/K."}, "notes": ["Each mass is that of one parabolic band with as many holes and the same conductivity or Seebeck coefficient. Those are of the holes alone, and count the undoped crystal's own among them.", "The values without an axis are for grains of all orientations side by side.", "While one sign of carrier conducts, the coefficient depends on how the relaxation time changes with energy, and not on its length. The second set of values has scattering in proportion to the density of states, which in doped crystals missed measurements by more, nearly always falling short, and sometimes had the wrong sign. Among undoped semimetals it had the measured sign in CoSi, NbP, NbAs, TaAs and ScAs, but on r²SCAN's bands not in Fe₂VAl.", "Doping only moves the Fermi level in the static crystal's bands, which is crude at 10²¹ per cm³. Phonon drag and polarons are left out, and whether the crystal can be so doped or so heated isn't calculated."], "caution": "Some of these results are doubtful; see the notes after them.", "values": {"net_doping_per_cm3": [1e+18, 1e+19, 1e+20, 1e+21], "seebeck_coefficient_microvolt_per_K": {"300 K": [-8, -8, -9, -9], "600 K": [-10, -10, -10, -1], "900 K": [-4, -4, -3, 11]}, "seebeck_coefficient_with_scattering_by_density_of_states_microvolt_per_K": {"300 K": [-10, -10, -11, -12], "600 K": [-14, -14, -15, -14], "900 K": [-13, -13, -13, -13]}, "seebeck_coefficient_by_axis_microvolt_per_K": {"a": {"300 K": [-7, -7, -8, -8], "600 K": [-8, -8, -7, 5], "900 K": [0, 1, 2, 21]}, "c": {"300 K": [-9, -9, -10, -10], "600 K": [-13, -13, -13, -6], "900 K": [-8, -8, -8, 2]}}, "conductivity_over_relaxation_time_1e18_per_ohm_m_s": {"300 K": [97, 97, 96, 85], "600 K": [96, 96, 95, 90], "900 K": [98, 98, 98, 97]}, "conductivity_over_relaxation_time_by_axis_1e18_per_ohm_m_s": {"a": {"300 K": [65, 65, 65, 58], "600 K": [65, 65, 64, 62], "900 K": [67, 67, 67, 68]}, "c": {"300 K": [160, 160, 160, 140], "600 K": [160, 160, 160, 150], "900 K": [160, 160, 160, 150]}}, "undoped_seebeck_coefficient_microvolt_per_K": {"300 K": -8, "600 K": -10, "900 K": -4}, "undoped_seebeck_coefficient_with_scattering_by_density_of_states_microvolt_per_K": {"300 K": -10, "600 K": -14, "900 K": -13}, "undoped_seebeck_coefficient_by_axis_microvolt_per_K": {"a": {"300 K": -7, "600 K": -8, "900 K": 0}, "c": {"300 K": -9, "600 K": -13, "900 K": -8}}, "undoped_conductivity_over_relaxation_time_1e18_per_ohm_m_s": {"300 K": 97, "600 K": 96, "900 K": 98}, "undoped_conductivity_over_relaxation_time_by_axis_1e18_per_ohm_m_s": {"a": {"300 K": 65, "600 K": 65, "900 K": 67}, "c": {"300 K": 160, "600 K": 160, "900 K": 160}}, "undoped_carriers_of_each_sign_per_cm3": {"300 K": 9.2e+20, "600 K": 9.7e+20, "900 K": 1.1e+21}, "fermi_level_below_the_valence_band_top_eV": {"300 K": [0.51, 0.51, 0.52, 0.61], "600 K": [0.51, 0.51, 0.52, 0.6], "900 K": [0.51, 0.51, 0.52, 0.6]}, "conductivity_mass_in_electron_masses": {"300 K": [0.57, 0.57, 0.58, 0.65], "600 K": [0.59, 0.59, 0.6, 0.66], "900 K": [0.62, 0.62, 0.63, 0.69]}, "seebeck_mass_in_electron_masses": {"300 K": [0.7, 0.7, 0.71, 0.91], "600 K": [0.81, 0.81, 0.83, 1.1], "900 K": [0.95, 0.96, 0.98, 1.2]}, "highest_power_factor_over_relaxation_time_1e10_W_per_m_K2_s": {"900 K": 1.2}, "doping_at_that_power_factor_per_cm3": {"900 K": 1e+21}, "seebeck_coefficient_at_that_power_factor_microvolt_per_K": {"900 K": 11}, "overlap_of_these_bands_eV": 0.71}, "structure": {"cell": {"a": 6.382, "c": 3.935}, "sites": [["Sc", "3f", 0.431, 0, 0], ["Cu", "3g", 0.758, 0, 0.5], ["Si", "1a", 0, 0, 0], ["Si", "2d", "1/3", "2/3", 0.5]], "relaxed_in": "r²SCAN", "starting_structure": "a calculated one from the Materials Project"}, "ground_state": {"method": "r²SCAN", "program": "dft", "energy_above_hull_meV_per_atom": 0, "magnetic_order": "none"}, "notes_on_the_results": {"notes": ["The undoped crystal's own electrons and holes change the coefficient by 10 μV/K or more up to 10²¹ per cm³ at 300 K, up to 10²¹ at 600 K and up to 10²¹ at 900 K, and the second set's often at heavier doping and lower temperature too. Those values, of which some even have their sign reversed, hang on the overlap, and on giving electrons and holes the same relaxation time. r²SCAN can close a real gap. HSE06 gives these bands no gap.", "The bands have an overlap of 0.71 eV, against an overlap of 0.71 eV without spin–orbit coupling. A narrow gap or an overlap can change much with the method, and these results with it.", "Within 0.3 eV of their top, the valence bands have maxima at Γ (one valley, shared by 2 bands).", "BoltzTraP2 interpolated the bands from 629 k-points that symmetry leaves distinct, and misses further points in and around the overlap by about 2 meV.", "If the real crystal has a gap, even HSE06 may leave it too narrow or closed, since the structure was relaxed without one, which can move the bonds that set it.", "The undoped values hang on the overlap, and the coefficient above all on the assumption that electrons and holes have the same relaxation time.", "The highest power factor is sought among the dopings of 10¹⁷ to 10²¹ per cm³ that give the coefficient the carriers' own sign, and leave the Fermi level within 0.5 eV of the overlap. At 900 K it is still rising at one of those limits. At 300 and 600 K there is no such doping. At 900 K its coefficient is under 100 μV/K in size, so the carriers' own conduction of heat would leave a poor thermoelectric."]}, "run_times": {"this_property": ["r²SCAN+SOC single point with band energies, 4 runs (9 atoms, 539 k-points): from 26 s (bands at 42 k-points) to 2.3 min (bands at 250 k-points) on 16 vCPUs, summing to 4.4 min.", "BoltzTraP2, band interpolation and Boltzmann transport (9 atoms, 22 bands, 629 irreducible k-points): 39 s on 4 vCPUs (AMD EPYC).", "BoltzTraP2, band interpolation and search for valleys (9 atoms, 22 bands, 629 irreducible k-points): 31 s on 4 vCPUs (AMD EPYC).", "Together these used 75 vCPU-minutes."]}}